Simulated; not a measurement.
{"formula": "CaMgSi2O6", "space_group": "C2/c", "property": "point defect", "of": {"defect": "Al on Mg's site"}, "method": {"name": "HSE06 supercell at one k-point, with the atoms held where r²SCAN left them after a search in PBEsol, and corrected for its size", "program": "VASP 6.6.1, with our DFT code for the band gap and the permittivities, and pydefect 0.10.1 for the correction"}, "notes": ["Charges from +1 to −1 were calculated, in a supercell of 60 atoms whose images lie 9.6 Å apart. There, at one mean-value k-point, away from Γ, VASP relaxed twelve defect structures with PBEsol, and then, with r²SCAN, the best at each charge that the defect held. A relaxation stops, often at its first step in the second functional, once it is predicted to gain under 4 meV more in the first or 8 meV in the second, and that gain is counted. One that runs out of steps may have up to 50 meV left. The size correction (after Kumagai and Oba) uses a static permittivity of 6.0 to 7.0 by axis.", "Only the nearest neighbours are listed, so longer bonds may be left out.", "The remaining notes are on the crystal's structure and ground state.", "The gap in r²SCAN is typically 20 to 30% too narrow, by our tests."], "caution": "Some of these results are doubtful; see the notes after them.", "structure": {"cell": {"a": 10.012, "b": 9.699, "c": 5.505, "beta": 110.84}, "sites": [["Ca", "4e", 0, 0.107, 0.25], ["Mg", "4e", 0, 0.7601, 0.25], ["Si", "8f", 0.1996, 0.417, 0.1987], ["O", "8f", 0.1143, 0.2751, 0.1114], ["O", "8f", 0.1272, 0.096, 0.6861], ["O", "8f", 0.1547, 0.4882, 0.4315]], "relaxed_in": "r²SCAN", "starting_structure": "a calculated one from the Materials Project"}, "values": {"host_band_gap_eV": 6.5, "stable_charges": [1, -1], "transition_levels": [{"charges": "+1/-1", "above_valence_band_eV": 5.44, "below_conduction_band_eV": 1.07}]}, "ground_state": {"method": "r²SCAN", "program": "our DFT code", "energy_above_hull_meV_per_atom": 80, "magnetic_order": "none"}, "notes_on_the_results": {"notes": ["VASP then ran HSE06 on four of the defect's structures and on the perfect cell, with the atoms held. Those are the states that were stable in r²SCAN or might become so, and the hybrid hasn't tested any other charge. The valence-band top is the perfect cell's highest level, moved by r²SCAN's step from its k-point to the true top, and the gap of 6.5 eV is HSE06's by our DFT code.", "As the Fermi level rises through the gap, the defect's charge goes from +1 to −1. (+1/−1) lies 5.44 eV above the valence-band top and 1.07 eV below the conduction-band bottom. It takes more than one electron at once (negative U), and there the charge 0 lies 0.90 eV higher.", "Counting from the valence-band top, the study from r²SCAN's energies, in the same gap, has (+1/−1) at 5.41 eV.", "At a charge of +1, it has 4 O at 1.75 to 1.79 Å, where Mg had 4 O at 1.94 to 2.00 Å. At a charge of −1, it has 3 O at 1.82 to 1.85 Å, where Mg had 4 O at 1.94 to 2.00 Å (of which 1 O is now 3.39 Å away), and lies 1.2 Å off the site, and 3 O atoms have moved 0.6 to 0.8 Å off their sites.", "HSE06 often makes so wide a gap too narrow, by a few tenths of an eV or, in the widest, by over 2 eV, so levels may lie further from one edge or both than is given, and one just inside the true gap may be missed.", "The remaining notes are on the crystal's structure and ground state.", "The crystal lies 80 meV per atom above another structure of this formula, a measured one (COD 1000007) in space group C2/c too but with its atoms arranged differently."], "on_the_method": {"known_error": "Twenty donors' levels were 0.13 eV from measured ones on average, but the eight deeper than 0.1 eV were 0.3 off and the worst 1.2."}}, "run_times": {"this_property": ["Our DFT code, r²SCAN single point (20 atoms, 36 k-points): 12 s on 4 vCPUs (AMD EPYC).", "Our DFT code, HSE06 single point with band energies (20 atoms, 24 k-points, bands at 1 k-point): 49 s on 16 vCPUs (AMD EPYC).", "Our DFT code, r²SCAN single point with band energies (20 atoms, 75 k-points, bands at 4 k-points): 17 s on 4 vCPUs (AMD EPYC).", "Our DFT code, r²SCAN DFPT Γ-point phonons, permittivity and Born charges with their ground state (20 atoms, 36 k-points, further k-points of its own for the field's response): 26 s on 16 vCPUs (AMD EPYC).", "pydefect, finite-size charge corrections, 16 runs: 2 to 3 s each on 4 vCPUs (AMD EPYC), summing to 42 s.", "Its runs, timed or not, include those on the perfect crystal, and the semilocal search for the defect's structures."]}}